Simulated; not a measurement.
{"formula": "HfTaSe4", "space_group": "P2/m", "property": "orbital make-up of the electronic states", "method": {"name": "r²SCAN+rVV10, with Löwdin's projections of the states", "program": "our DFT code", "known_error": "In our tests on 61 crystals, our DFT code and VASP agreed within 0.05 eV on a centre and 1 point on a share nine times in ten, but another choice of orbitals often changes a share by 10 to 60% of itself, and typically moves a centre by 0.1 eV, or by 0.3 for an early metal's d and 0.7 for a metal's p."}, "notes": ["Our DFT code projects the states on free atoms' orbitals, made orthogonal by Löwdin's method, and our own script averages over energy, so counts and shares are approximate.", "A shell's centre is the mean energy of the middle 80% of its filled states, over all its element's atoms, and its marks are the means around their 10% and 90% points. Its count includes its share of the bonds, so a formally empty shell has one too.", "Energies are from the Fermi level, and states are counted down to −17 eV. A shell may have gaps between its marks, so its centre is a mean and needn't be a level. Weight in a distant band can pull a mark far out, and the centre too.", "Densities of states are of both spins, and are converged to about 5%, except beside narrow peaks and in dips. Those at the Fermi level are averaged over about 0.1 eV, so beside a steep edge they take in its tail.", "The rest of the states lies in shells that aren't named, such as most elements' outer s, or in no orbital, as between the atoms. Most metals' empty p shells aren't projected on, so their neighbours' counts and shares take in part of that weight.", "These states are calculated without spin–orbit coupling, which would split Hf 5d, Se 4p and Ta 5d."], "values": {"filled_shells": {"Hf 5d": {"electrons_per_atom": 2.8, "centre_eV": null, "lower_mark_eV": null, "upper_mark_eV": -1.5}, "Ta 5d": {"electrons_per_atom": 3.7, "centre_eV": null, "lower_mark_eV": null, "upper_mark_eV": -0.6}, "Se 4p": {"electrons_per_atom": 4.4, "centre_eV": -3.57, "lower_mark_eV": -5.4, "upper_mark_eV": -1.8}}, "states_at_the_fermi_level_per_eV_per_atom": 0.34, "mean_states_per_eV_per_atom_in_ranges_from_the_fermi_level": {"−1.5 to 0 eV": 0.2, "−0.3 to 0 eV": 0.32, "0 to 0.3 eV": 0.41, "0 to 1.5 eV": 0.51}, "shares_at_the_fermi_level_percent": {"Ta 5d": 51, "Se 4p": 24, "Hf 5d": 20, "the rest": 5}, "states_at_the_fermi_level_per_eV_per_atom_of_its_element": {"Hf 5d": 0.4, "Ta 5d": 1.03, "Se 4p": 0.12}}, "structure": {"cell": {"a": 6.271, "b": 3.601, "c": 6.703, "beta": 107.57}, "sites": [["Hf", "1a", 0, 0, 0], ["Ta", "1e", 0.5, 0.5, 0], ["Se", "2m", 0.2581, 0, 0.7505], ["Se", "2n", 0.2558, 0.5, 0.2518]], "relaxed_in": "r²SCAN+rVV10", "starting_structure": "a calculated one from the Alexandria database"}, "ground_state": {"method": "r²SCAN+rVV10", "program": "our DFT code", "energy_above_hull_meV_per_atom": 52, "magnetic_order": "none"}, "notes_on_the_results": {"notes": ["Part of Hf 5d lies far down, among the s bands, which pull its lower mark down to −11.4 eV, and can pull its centre too, which comes out at −4.22 eV, so neither is given as a value.", "Part of Ta 5d lies far down, among the s bands, which pull its lower mark down to −9.3 eV, and can pull its centre too, which comes out at −3.74 eV, so neither is given as a value.", "Within 1.5 eV of the Fermi level the density of states, per eV and atom and averaged over about 0.1 eV, is highest (0.75) at +0.65 eV. It stays above half of that from +0.08 to +1.43 eV. Within 1.5 eV of the Fermi level it is lowest (0.065) at −0.75 eV."]}, "run_times": {"this_property": ["Our DFT code, r²SCAN+rVV10 single point with density of states (6 atoms, 360 k-points, 2,178-point k-mesh for the density of states): 55 s on 16 vCPUs (Intel Xeon)."]}}